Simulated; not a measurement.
{"formula": "Ti4Pt2Ga5", "space_group": "P2/m", "property": "orbital make-up of the electronic states", "method": {"name": "r²SCAN, with Löwdin's projections of the states", "program": "our DFT code", "known_error": "In our tests on 61 crystals, our DFT code and VASP agreed within 0.05 eV on a centre and 1 point on a share nine times in ten, but another choice of orbitals often changes a share by 10 to 60% of itself, and typically moves a centre by 0.1 eV, or by 0.3 for an early metal's d and 0.7 for a metal's p."}, "notes": ["Our DFT code projects the states on free atoms' orbitals, made orthogonal by Löwdin's method, and our own script averages over energy, so counts and shares are approximate.", "A shell's centre is the mean energy of the middle 80% of its filled states, over all its element's atoms, and its marks are the means around their 10% and 90% points. Its count includes its share of the bonds, so a formally empty shell has one too.", "Energies are from the Fermi level, and states are counted down to −12 eV, or −17 for Ti 3d, Ga 4s and Ga 4p. A shell may have gaps between its marks, so its centre is a mean and needn't be a level. Weight in a distant band can pull a mark far out, and the centre too.", "Densities of states are of both spins, and are converged to about 5%, except beside narrow peaks and in dips. Those at the Fermi level are averaged over about 0.1 eV, so beside a steep edge they take in its tail.", "The rest of the states lies in shells that aren't named, such as most elements' outer s, or in no orbital, as between the atoms. Most metals' empty p shells aren't projected on, so their neighbours' counts and shares take in part of that weight.", "These states are calculated without spin–orbit coupling, which would split Pt 5d.", "The remaining notes are on the crystal's structure and ground state.", "r²SCAN can give a metal moments that are too large, or that the real one lacks, and can choose the wrong order."], "structure": {"cell": {"a": 6.792, "b": 2.849, "c": 9.006, "beta": 94.41}, "sites": [["Ti", "2m", 0.2264, 0, 0.5553], ["Ti", "2m", 0.3295, 0, 0.1092], ["Pt", "2n", 0.4342, 0.5, 0.3547], ["Ga", "1b", 0, 0.5, 0], ["Ga", "2n", 0.0549, 0.5, 0.3022], ["Ga", "2n", 0.3125, 0.5, 0.8422]], "relaxed_in": "r²SCAN", "starting_structure": "a calculated one from the Alexandria database"}, "values": {"filled_shells": {"Ti 3d": {"electrons_per_atom": 2.9, "centre_eV": -1.88, "lower_mark_eV": -5.4, "upper_mark_eV": -0.4}, "Pt 5d": {"electrons_per_atom": 8.9, "centre_eV": -4.24, "lower_mark_eV": -5.9, "upper_mark_eV": -2.2}, "Ga 4s": {"electrons_per_atom": 1.1, "centre_eV": -6.74, "lower_mark_eV": -9.9, "upper_mark_eV": -2.6}, "Ga 4p": {"electrons_per_atom": 2.3, "centre_eV": -3.47, "lower_mark_eV": -8.0, "upper_mark_eV": -0.8}}, "states_at_the_fermi_level_per_eV_per_atom": 0.33, "mean_states_per_eV_per_atom_in_ranges_from_the_fermi_level": {"−1.5 to 0 eV": 0.63, "−0.3 to 0 eV": 0.4, "0 to 0.3 eV": 0.39, "0 to 1.5 eV": 0.67}, "shares_at_the_fermi_level_percent": {"Ti 3d": 63, "Ga 4p": 20, "Pt 5d": 8, "Ga 4s": 3, "the rest": 6}, "states_at_the_fermi_level_per_eV_per_atom_of_its_element": {"Ti 3d": 0.58, "Pt 5d": 0.14, "Ga 4s": 0.025, "Ga 4p": 0.14}}, "ground_state": {"method": "r²SCAN", "program": "our DFT code", "energy_above_hull_meV_per_atom": 68, "magnetic_order": "antiferromagnetic"}, "notes_on_the_results": {"notes": ["Within 1.5 eV of the Fermi level the density of states, per eV and atom and averaged over about 0.1 eV, is highest (1.15) at the upper end of that range. Within 1.5 eV of the Fermi level it is lowest (0.33) at the Fermi level."]}, "run_times": {"this_property": ["Our DFT code, r²SCAN single point with density of states (22 atoms, 192 k-points, 966-point k-mesh for the density of states, spin-polarised): 4.6 min on 16 vCPUs (AMD EPYC)."]}}